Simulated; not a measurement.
{"defect": "one of the stack's own Ge–Ge bonds", "passivant": "H and OH", "place": "1.1 Å into the Ge from interface 1, Ge(001) under GeO₂", "stack": "GeO₂ on Ge(001)", "series": ["the passivants of one bond (at Ge89–Ge96, one of the stack's own Ge–Ge bonds) in a stack of GeO₂ on Ge(001), by the passivant"], "model": "The clean cell has 193 atoms and is 11.4 × 11.4 Å in the plane. It repeats 18 Å of Ge and 11 Å of amorphous GeO₂, with no vacuum. In the plane the Ge has r²SCAN's lattice constant (a = 5.677 Å). The film is one small, fully bonded network of about 3.6 g/cm³, which stands in for the glass. The channel's atoms with one, two and three bonds to O number 4, 4 and 0 at interface 1, and 1, 4 and 3 at interface 2. The cell is one of 48 networks that were annealed by switching bonds under a model of springs, with six H atoms on chosen sorts of site. The learned potential PET-MAD relaxed the lowest, and r²SCAN chose among eight for a low energy, a clean gap, a small field in the channel and a usual density. The cell was aged until 47 anneals and pushes with PET-MAD proposed nothing that r²SCAN put 0.01 eV lower. r²SCAN then relaxed its atoms and its period. A real interface has many local structures, and this is only one.", "method": "Plane-wave PAW DFT in our DFT code, with waves that fade out about a cutoff of 510 eV and end at 561, the one k-point (¼, ¼, ¼) and 0.01 eV of Gaussian smearing. The meta-GGA r²SCAN and the screened hybrid HSE06 each relaxed all the atoms, at a fixed lattice. The learned potential PET-MAD, which knows no charge, relaxed 44 starts of the bare defect and 62 with the passivant, and proposed their forms. Rough neutral single points, and then the relaxed states' orbitals, suggested which charges could be stable with the Fermi level between about -1.6 and 1.6 eV on HSE06's scale below. No charge past ±4 was tried, nor past ±2 in a cell that differs from the clean one only by an O atom or an added H. r²SCAN relaxed the likeliest forms, and any that were built by rule, with the charge +2, +1 or 0 when bare and +2, +1 or 0 with the passivant. In each charge that the bare defect or the passivated one held, it also relaxed any new form among the lowest two that another learned potential found from those forms and 32 or more distortions. For the bare and the passivated defect that search had two rounds, whose starts and forms are counted together, repeats included. The second had more and other distortions, and handed up to twice as many forms to r²SCAN. HSE06 relaxed the lowest of them, and further starts. Each charge's lowest state was then solved again with a free spin and a search for lower electronic states. A charge counts only if it stays at the defect, and its periodic images are removed by this study's own solution of Komsa and Pasquarello's model for layered dielectrics. The single points are only of the charges that HSE06 holds. So small a cell can't show a shallow level. A layer's band edges are calculated apart, in the same functional on a k-mesh, and lined up by the potential at its inner atoms. They are the bulk material's, and lack a thin layer's confinement, though a monolayer's are those of the lone sheet. A crystal's have r²SCAN's shift from spin–orbit coupling, which nothing else has, and a glass's lie in the tails of its bands. No energy has vibrations or temperature.", "known_errors": "Against 10 measured activation energies of H₂'s reaction with dangling bonds and of the H's loss, with zero-point terms, HSE06 was 0.35 eV off on average (16% of their size). That missed our marks, but beat predicting no change between like cases. The others' mean misses were: HISS 0.36 eV (17%), r²SCAN 0.39 eV (18%). At the Si and Ge of a channel, its barriers counted from H₂ in the gas were on average 0.33 eV too low (21%), and its energies to free an H atom 0.48 eV too high (18%). Some of the measured barriers count from H₂ dissolved in the oxide, which could move that first error by 0.1 eV (6%) either way. Those are all in Si, SiGe, SiC or SiO₂, and no other material's, passivant's or step's energy was checked. r²SCAN's anharmonic X–H stretches were on average 2.6% from 12 measured ones, some of them on free surfaces. That failed our check, as it did no better between like cases than predicting no change. Against 10 measured levels of dangling bonds at Si and SiC under SiO₂, HSE06 was 0.58 eV off on average (28% of the gap). That failed our check, as it did no better between like cases than predicting no change. On Si its +1/0 levels were on average 0.31 eV too low (28%), and its 0/−1 levels 0.13 eV too high (12%). On SiC those of a C adatom over a second-layer C, which may not be the measured centre, were 2.01 eV too high (62%). Against 46 measured levels of main-group defects in bulk crystals, placed in the middle of such stacks' channels, HSE06 gave a value for 43, and was 0.13 eV off on average (7% of the gap). That missed our marks, but beat predicting no change between like cases. Against 24 measured levels of transition metals placed likewise, HSE06 was 0.18 eV off on average (13% of the gap). That passed our check. Against 9 measured levels in insulators, which are less surely assigned, HSE06 gave a value for 7, and was 0.54 eV off on average (8% of the insulator's calculated gap), mostly too low. That missed our marks, but beat predicting no change between like cases. Against 36 measured valence offsets at insulators, HSE06 was 0.73 eV off on average (36% of their size), mostly too low. That missed our marks, but beat predicting no change between like cases. HSE06's isotropic hyperfine couplings were a median of 22% from 9 measured ones. That missed our marks, but beat predicting no change between like cases. This stack's HSE06 barrier for holes from Ge into amorphous GeO₂, as a mean over its interfaces, is 0.64 eV (16%) under the median of 3 laboratories' measurements, which span 0.9 eV. A 4×4 k-mesh moved r²SCAN's formation energies of seven defects by up to 0.03 eV (about 1%) in a stack on Si that is 12 Å wide, and a Si vacancy's by 0.18 eV (about 5%) in one of 11 Å. The search for forms had one round unless the method says two, and it can miss a lower one, above all in a glass. After one round, a harder search put some charge over 0.1 eV lower in r²SCAN in 18 of 70 random defects, by 0.55 eV on average (19% of those formation energies) and up to 1.3. After two, a third round did so in 8 of 50 others, by 0.47 eV on average (23% of those formation energies) and up to 1.0. A state with fewer than two unpaired electrons had our DFT code's light search for lower electronic states, and its standard one lowered none of 180 such states. In 139 defects, VASP's r²SCAN levels on the same structures differed by 0.02 eV on average (0.8% of the first layer's HSE06 gap). In 73 cases drawn at random, a wider search from another seed found a passivated form over 0.1 eV lower in r²SCAN for 21, by up to 3.44 eV (74% of its binding energy). In 69 cases, VASP's r²SCAN binding energy on the same structures differed by 0.03 eV on average (0.5%).", "notes": ["In each charge the search preferred forms in which each group stays whole. One with other bonds can be lower.", "Bare: Other charges were tried only in r²SCAN, which gave none that HSE06 took up. This cell can't show a shallow level.", "With the passivant: Other charges were tried only in r²SCAN, which gave none that HSE06 took up. This cell can't show a shallow level."], "conventions": "Edges, levels and orbitals count from each functional's own valence edge of Ge, where that layer comes nearest to the bare defect. A built-in field makes that edge vary with depth, which moves any energy that changes the charge. A binding energy is what it takes to remove the passivant, and a reaction energy is negative where passivation gives energy off. An energy at an edge or at mid-gap has the Fermi level there in Ge, and each defect in its lowest held charge. Atoms keep their numbers in the clean stack, added ones follow those, and z runs across the layers. Each near atom is at its periodic image nearest the defect, so a bond may cross the cell's edge. An IAO charge is an atom's charge in our DFT code's intrinsic atomic orbitals.", "band_edges_eV": {"HSE06": {"Ge": {"valence": 0.0, "conduction": 0.67}, "amorphous GeO₂": {"valence": -3.55, "conduction": 1.64}}, "HISS": {"Ge": {"valence": 0.0, "conduction": 0.93}, "amorphous GeO₂": {"valence": -4.05, "conduction": 2.23}}, "TASK": {"Ge": {"valence": 0.0, "conduction": 0.73}, "amorphous GeO₂": {"valence": -3.13, "conduction": 2.1}}, "r²SCAN": {"Ge": {"valence": 0.0, "conduction": 0.26}, "amorphous GeO₂": {"valence": -2.88, "conduction": 1.06}}, "G₀W₀ from HSE06, in the bulk crystal, on HSE06's scale, with no like correction to the defect's levels": {"known_error": "G₀W₀'s edges aren't shown to be better than the hybrids'.", "Ge": {"valence": -0.51, "conduction": 0.27}}}, "binding_energy_eV": {"against a free H atom and a free OH radical": {"with both in charge 0": {"HSE06": 4.76, "HISS": 4.91, "r²SCAN": 5.08}, "at the valence edge": {"HSE06": 4.76, "HISS": 4.91, "r²SCAN": 5.08}, "at mid-gap": {"HSE06": 4.76, "HISS": 4.91, "r²SCAN": 5.08}, "at the conduction edge": {"HSE06": 4.76, "HISS": 4.91, "r²SCAN": 5.08}}}, "reaction_energy_at_mid-gap_eV": {"exchanging atoms with H₂ molecules and O₂ molecules": {"HSE06": -2.1, "HISS": -2.42, "r²SCAN": -2.29}, "from H₂O": {"HSE06": 0.51, "HISS": 0.34, "r²SCAN": 0.19}}, "effect on the gap of Ge": {"bare, it is neutral across the gap; with the passivant, it is neutral across the gap": ["HSE06", "HISS", "r²SCAN"]}, "lowest_held_charges_as_the_Fermi_level_rises_through_that_gap": {"bare": {"HSE06": ["0"], "HISS": ["0"], "TASK": ["0"], "r²SCAN": ["0"]}, "passivated": {"HSE06": ["0"], "HISS": ["0"], "r²SCAN": ["0"]}}, "charge_transition_levels_eV": {"bare": "No deep level was found.", "passivated": "No deep level was found."}, "agreement_of_the_functionals": {"spread_of_the_binding_energy_at_mid-gap": "0.32 eV, or 7% of HSE06's binding energy", "all_give_the_reaction_with_the_elements_one_sign": true, "all_give_one_effect_on_the_gap": true}, "bare_at_mid-gap_in_HSE06": [{"charge": "0", "net_spin_moment_mu_B": 0, "atoms": [{"atom": "Ge89", "bonds_angstrom": {"O192": 1.785, "Ge86": 2.424, "Ge83": 2.46, "Ge96": 2.509}, "bond_angles_degrees": [100.8, 104.0, 106.2, 109.0, 111.3, 124.4], "iao_charge": 0.46, "iao_charge_in_the_clean_stack": 0.46}, {"atom": "Ge96", "bonds_angstrom": {"O150": 1.779, "Ge87": 2.42, "Ge88": 2.441, "Ge89": 2.509}, "bond_angles_degrees": [100.0, 106.4, 106.5, 109.4, 114.4, 119.0], "iao_charge": 0.45, "iao_charge_in_the_clean_stack": 0.45}], "distances_across_the_defect_angstrom": {"Ge89–Ge96": 2.51}, "largest_move_of_a_host_atom_angstrom": {"within 5 Å": 0.01, "beyond": 0.0}, "included_correction_for_periodic_images_eV": 0.0}], "passivated_in_HSE06": [{"charge": "0", "net_spin_moment_mu_B": 0, "atoms": [{"atom": "H194", "bonds_angstrom": {"Ge96": 1.532}, "iao_charge": -0.09}, {"atom": "O195", "bonds_angstrom": {"H196": 0.977, "Ge89": 1.781}, "bond_angles_degrees": [111.9], "iao_charge": -0.83}, {"atom": "H196", "bonds_angstrom": {"O195": 0.977}, "iao_charge": 0.39}, {"atom": "Ge89", "bonds_angstrom": {"O192": 1.77, "O195": 1.781, "Ge86": 2.412, "Ge83": 2.452}, "bond_angles_degrees": [89.4, 101.3, 104.2, 105.7, 115.8, 133.9], "iao_charge": 0.91, "iao_charge_in_the_clean_stack": 0.46}, {"atom": "Ge96", "bonds_angstrom": {"H194": 1.532, "O150": 1.786, "Ge88": 2.397, "Ge87": 2.398}, "bond_angles_degrees": [103.7, 104.7, 106.3, 106.9, 115.0, 119.3], "iao_charge": 0.53, "iao_charge_in_the_clean_stack": 0.45}], "distances_across_the_defect_angstrom": {"Ge89–Ge96": 4.38}, "new_bonds_angstrom": {"Ge89–O195": 1.78, "Ge96–H194": 1.53, "O195–H196": 0.98}, "broken_bonds_angstrom": {"Ge89–Ge96": 4.38}, "largest_move_of_a_host_atom_angstrom": {"within 5 Å": 0.99, "beyond": 0.18}, "included_correction_for_periodic_images_eV": 0.0, "near_atoms_angstrom": {"Ge89": [0.79, 1.0, -0.24], "O192": [0.09, 1.16, 1.37], "O150": [-1.58, -1.25, 0.87], "Ge83": [2.12, -0.74, -1.35], "Ge86": [-0.7, 2.25, -1.67], "Ge131": [0.46, 0.39, 2.88], "O195": [2.26, 1.99, -0.09], "Ge96": [-2.2, -2.19, -0.52], "O141": [1.78, -0.7, 2.53], "Ge122": [-1.35, -1.92, 2.46], "H196": [2.33, 2.41, 0.79], "Ge88": [-0.55, -3.51, -1.66], "Ge87": [-3.49, -0.6, -1.75], "H194": [-3.18, -3.21, 0.06], "Ge74": [3.58, 0.77, -2.78], "O185": [-2.7, -2.84, 2.99], "O158": [3.21, 3.67, 1.45], "O134": [4.61, 0.79, 2.23], "Ge90": [3.93, 3.96, -0.17], "Ge82": [5.1, 2.19, -1.43], "Ge121": [-4.41, -3.08, 2.72], "Ge115": [3.47, 4.14, 3.1], "Ge85": [-3.49, 5.16, -1.49], "O181": [-4.86, -4.03, 1.34], "Ge95": [-5.15, -4.92, -0.17]}}], "hydrogen's_vibrations_in_r²SCAN": {"charge": "0", "stretches_with_only_that_bond's_atoms_moving_per_cm": [{"bond": "Ge96–H194", "length_angstrom": 1.532, "with_H": {"harmonic": 2126, "anharmonic_fundamental": 2067}, "with_D": {"harmonic": 1514, "anharmonic_fundamental": 1484}}, {"bond": "O195–H196", "length_angstrom": 0.979, "with_H": {"harmonic": 3433, "anharmonic_fundamental": 3178}, "with_D": {"harmonic": 2499, "anharmonic_fundamental": 2364}}]}, "higher_forms_with_the_passivant": {"charge 0": {"r²SCAN": [{"eV_higher": 0.34, "net_spin_moment_mu_B": 0, "new_bonds_angstrom": {"Ge89–H194": 1.53, "Ge96–O195": 1.79, "O195–H196": 0.98}, "broken_bonds_angstrom": {"Ge89–Ge96": 4.48}}, {"eV_higher": 0.41, "net_spin_moment_mu_B": 0, "new_bonds_angstrom": {"Ge89–H194": 1.54, "Ge96–O195": 1.82, "O195–H196": 0.97}, "broken_bonds_angstrom": {"Ge89–Ge96": 4.25}}]}}, "charges_tried_and_not_held_with_the_passivant": {"r²SCAN": {"+2": "a hole lay in the stack's own filled states, wholly or in part", "+1": "a hole lay in the stack's own filled states, wholly or in part"}}, "run_times": ["r²SCAN relaxation in our DFT code, 8 runs (193 atoms): 119 to 732 s each on 16 vCPUs (AMD EPYC, Intel Xeon).", "search of the defect's forms with the learned potential PET-MAD, 4 runs (193 to 196 atoms): 108 to 339 s each on 16 vCPUs (AMD EPYC, Intel Xeon).", "r²SCAN single point with a search for lower states in our DFT code, 2 runs (193 atoms): 159 to 292 s each on 16 vCPUs (AMD EPYC, Intel Xeon).", "r²SCAN rough single points on the proposed forms in our DFT code, 8 runs (193 to 196 atoms): 49 to 188 s each on 16 vCPUs (AMD EPYC, AMD EPYC 9755, Intel Xeon 6975P-C).", "relaxations with a learned potential, and not DFT, 4 runs (193 to 196 atoms): 5 to 13 s each on one shared H100.", "HSE06 relaxation in our DFT code, 2 runs (193 atoms): 305 to 317 s each on 32 vCPUs (AMD EPYC, Intel Xeon).", "HSE06 single point with a search for lower states in our DFT code (193 atoms): 48 s on one H200.", "HSE06 single point with a search for lower states in our DFT code (193 atoms): 1,381 s on 32 vCPUs (AMD EPYC 9755).", "HISS single point with a search for lower states in our DFT code (193 atoms): 892 s on 32 vCPUs (AMD EPYC).", "HISS single point with a search for lower states in our DFT code (193 atoms): 60 s on one H200.", "TASK single point with a search for lower states in our DFT code, 2 runs (193 atoms): 150 to 205 s each on 16 vCPUs (AMD EPYC).", "r²SCAN relaxation in our DFT code, 12 runs (196 atoms): 12 to 25 s each on one H100.", "r²SCAN single point with a search for lower states in our DFT code (196 atoms): 13 s on one H100.", "HSE06 relaxation in our DFT code (196 atoms): 20 s on one H100.", "HSE06 single point with a search for lower states in our DFT code (196 atoms): 45 s on one H100.", "HISS single point with a search for lower states in our DFT code (196 atoms): 70 s on one H100.", "r²SCAN displacements of hydrogen in our DFT code (196 atoms): 1,227 s on 16 vCPUs (AMD EPYC 9755)."]}